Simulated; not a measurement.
{"formula": "La2Rh4GaSb3", "space_group": "P-4m2", "property": "Mössbauer parameters", "of": {"nucleus": "121Sb"}, "method": {"name": "r²SCAN", "program": "dft", "known_error": "In our tests its isomer shifts missed 16 measured ones by 0.5 mm/s on average, and its quadrupole couplings missed 83 measured ones of various elements, three of them Sb's, by 10% in the median."}, "notes": ["The parameters are for atoms at rest. Velocities are for the γ ray of 37.13 keV. The coupling is eQVzz, for the ground level's tabulated quadrupole moment Q of −543 mb (Stone, IAEA, INDC(NDS)-0833, 2021). A site's number counts its element's sites in the structure's order.", "The hyperfine field rests on the calculated magnetic order, leaves out its orbital and dipolar parts, and isn't given as a value. At Sb in Pd₂MnSb it was 15% too large (Phys. Rev. C 13, OSTI 7362589).", "The isomer shift is against InSb, from the density at the nucleus by a straight line that is fitted to the measured shifts of 16 sites. In our tests that line put InSb itself at +0.47 mm/s, and not at zero. How well it ranks similar crystals hasn't been tested.", "Spin–orbit coupling is left out, which can move the gradients at and beside Sb. In our tests it moved some heavy elements' by next to nothing, and Bi's in Bi₂Se₃ by over half.", "The gradients are those of the magnetic state, whose order, uneven filling of the orbitals or slight distortion can give a site a gradient or an asymmetry that the structure's symmetry forbids.", "The remaining notes are on the crystal's structure and ground state.", "The magnetic orders were compared without spin–orbit coupling, which is strong on Rh, and can change which is lowest."], "caution": "The crystal's structure or ground state is in some doubt; see the notes after the results.", "values": {"sites": {"Sb1": {"isomer_shift_mm_per_s": 2.14, "quadrupole_coupling_mm_per_s": 4.02, "Vzz_1e21_V_per_m2": -9.16, "asymmetry": 0, "Vzz_axis": "along c", "contact_hyperfine_field_T": null}, "Sb2": {"isomer_shift_mm_per_s": 2.1, "quadrupole_coupling_mm_per_s": 1.53, "Vzz_1e21_V_per_m2": -3.49, "asymmetry": 0.05, "Vzz_axis": "along c (towards a neighbouring Rh)", "contact_hyperfine_field_T": null}}, "mean_isomer_shift_mm_per_s": 2.11}, "structure": {"cell": {"a": 4.445, "c": 10.621}, "sites": [["La", "2g", 0, 0.5, 0.2574], ["Rh", "1a", 0, 0, 0], ["Rh", "1b", 0.5, 0.5, 0], ["Rh", "2g", 0, 0.5, 0.6232], ["Ga", "1c", 0.5, 0.5, 0.5], ["Sb", "1d", 0, 0, 0.5], ["Sb", "2g", 0, 0.5, 0.8665]], "relaxed_in": "r²SCAN", "starting_structure": "a calculated one from the Alexandria database"}, "ground_state": {"method": "r²SCAN", "program": "dft", "energy_above_hull_meV_per_atom": 3, "magnetic_order": "ferromagnetic", "kind_of_order_is_decided_in_this_method": false}, "notes_on_the_results": {"notes": ["At Sb1 the calculation gives a contact hyperfine field of −0.8 T, counted as positive along the crystal's net spin moment.", "At Sb2 the calculation gives a contact hyperfine field of +3.2 T, counted as positive along the crystal's net spin moment.", "By Löwdin's projections, Sb1's valence shell holds 1.42 s and 3.33 p electrons, of which the p orbital along the axis of Vzz holds 1.19 electrons, and the two across it 1.07 each on average; Sb2's valence shell holds 1.49 s and 3.43 p electrons, of which the p orbital along the axis of Vzz holds 1.14 electrons, and the two across it 1.14 each on average. These counts move charge from anions to cations, so they compare only between sites with like neighbours, and to about 0.03 electron. In our tests an imbalance of under 0.2 electron followed the gradient poorly. In a few test crystals an s electron was worth about −19 mm/s of shift, and a p electron +1.", "The remaining notes are on the crystal's structure and ground state.", "The magnetic order is undecided, since the lowest states are too close to rank with confidence. DFT often gives a metal weak moments that the real one lacks, so this one's may not be real."]}, "run_times": {"this_property": ["r²SCAN single point with electric field gradients, 2 runs (10 atoms, spin-polarised): 53 s (864 k-points) and 2.3 min (1,960 k-points) on 16 vCPUs (AMD EPYC).", "r²SCAN single point (10 atoms, 512 k-points, spin-polarised): 61 s on 16 vCPUs (AMD EPYC).", "Together these used 67 vCPU-minutes."]}}